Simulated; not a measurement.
{"formula": "Ca6SnGe2", "space_group": "Immm", "property": "plasma frequency and Fermi velocity", "method": {"name": "r²SCAN", "program": "The DFT code and BoltzTraP2 26.3.1", "known_error": "In our tests on 28 metals, its plasma frequencies missed the measured ones by 13% in the median and were mostly too high, most of all in the magnets Fe and FeSn, at 1.7 and 2.6 times the measured."}, "notes": ["BoltzTraP2 interpolated the bands from 1245 irreducible k-points. The sums over the Fermi surface are at 300 K, without spin–orbit coupling. The plasma frequency is Drude's, unscreened. All electrons are taken to have one mean free path λ, which isn't calculated. Correlations that make electrons heavier are left out.", "These are the figures of the magnetic order that is given, and can change much with that order."], "caution": "The crystal's structure or ground state is in some doubt; see the notes after the results.", "structure": {"cell": {"a": 9.78, "b": 10.096, "c": 10.855}, "sites": [["Ca", "8l", 0, 0.1997, 0.2433], ["Ca", "8m", 0.3121, 0, 0.3335], ["Ca", "8n", 0.2797, 0.1798, 0], ["Sn", "2a", 0, 0, 0], ["Sn", "2c", 0.5, 0.5, 0], ["Ge", "4g", 0, 0.3348, 0], ["Ge", "4j", 0.5, 0, 0.1186]], "relaxed_in": "r²SCAN", "starting_structure": "a calculated one from the Alexandria database"}, "values": {"plasma_frequency_eV": 2.13, "rms_fermi_velocity_1e5_m_per_s": 5.33, "resistivity_times_mean_free_path_1e-16_ohm_m2": 70.6, "lowest_plasma_frequency_eV": 0.97, "highest_plasma_frequency_eV": 3.39, "resistivity_times_mean_free_path_along_best_axis_1e-16_ohm_m2": 33.9, "resistivity_times_mean_free_path_along_worst_axis_1e-16_ohm_m2": 172, "spin_polarisation_of_current_percent": -4}, "ground_state": {"method": "r²SCAN", "program": "dft", "energy_above_hull_meV_per_atom": 93, "magnetic_order": "ferromagnetic", "kind_of_order_is_decided_in_this_method": false}, "notes_on_the_results": {"notes": ["The plasma frequency is 3.39 eV along b, 1.06 along a and 0.97 along c, with a root mean square of 2.13.", "The resistivity times λ is 33.9 × 10⁻¹⁶ Ω m² along b, 138 along a and 172 along c, with a harmonic mean of 70.6.", "The mean plasma frequency is 1.47 eV for the majority spin and 1.53 eV for the minority spin, which add in squares. In these sums the two spins have 0.03 and 0.15 states per eV and atom, with root-mean-square velocities of 8.75 and 4.24 × 10⁵ m/s. With one relaxation time, the current's spin polarisation is 4%, in favour of the minority spin.", "The remaining notes are on the crystal's structure and ground state.", "The magnetic order is undecided, since a rougher run with opposed spins, which are slight within the atomic spheres, ended near or below parallel spins and wasn't followed up. DFT often gives a metal weak moments that the real one lacks, so this one's may not be real."]}, "run_times": {"this_property": ["r²SCAN single point with band energies, 10 runs (18 atoms, 192 k-points, spin-polarised): from 65 s (bands at 38 k-points) to 4.9 min (bands at 623 k-points) on 16 vCPUs, summing to 28 min.", "BoltzTraP2, band interpolation and Boltzmann transport, 5 runs (18 atoms, 9 bands): from 4 s (38 irreducible k-points) to 13 s (1,245 irreducible k-points) on 4 vCPUs (Intel Xeon), summing to 37 s.", "Together these used 7.4 vCPU-hours."]}}